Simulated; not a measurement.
{"what": "The passage of one Au atom through monolayer 1H-MoS₂ with one S vacancy in the upper face.", "series": ["Metals through monolayer 1H-MoS₂ with one S vacancy in the upper face (the metal changes)", "Au through monolayer 1H-MoS₂ with one S vacancy in the upper face, under biaxial tension (the strain changes)", "Au through openings in monolayer 1H-MoS₂ (the opening changes)", "Au through sheets with one chalcogen vacancy in the upper face (the sheet changes)"], "method": "Plane-wave PAW DFT in our DFT code, with a smooth cutoff about 450 eV, Gaussian smearing of 0.01 eV, a dipole correction and a search for lower electronic states at each minimum and top. Structures, and every value that names no other method, are from r²SCAN+rVV10 on Γ alone, at its own lattice constant. The values of HSE06+rVV10, rev-vdW-DF2, RPBE are single points at those structures, and not their own minima or saddles. HSE06's rVV10 has our DFT code's own fitted damping. RPBE has no dispersion. Each value under energies includes the change that r²SCAN+rVV10 gave on a Γ-centred 3×3 k-mesh. The periodic cell is neutral, with one guest, and the sheet free-standing, with no substrate, metal film or field. Energies are static, with no zero-point or thermal terms, and with collinear spin and no spin–orbit coupling.", "search": "The learned potential PET-MAD-S 1.6 proposed the structures: it dropped the atom on up to ten spots of each face (or of one, where they're alike) and put it at 16 random places in the sheet, all within 2.4 Å of the defect's middle, and relaxed 13 ways through, of which 3 had their minima relaxed in DFT. The minima and tops given here were then relaxed in r²SCAN+rVV10, with every atom free and the cell fixed, the tops by a climbing elastic band. The atom was also dropped into the widest channel in r²SCAN+rVV10 itself. The path is the lowest over all those hops, which may be joined through copies by symmetry. Hops that looked far lower than the highest weren't climbed. No path was tried on which the atom stays behind in place of one of the sheet's, so a lower route may exist.", "lab_check": "The barriers are unchecked, as we found no measured one for a metal's passage through a known opening. Against related measurements, mostly on supported sheets or bulk crystals, r²SCAN+rVV10 missed two of our marks. Taking a top under the free atom's energy plus 0.3 eV as passable, it gave 4 of 5 reported outcomes (3 of them inferred with DFT's help), but not the only one that was blocked, Au at bilayer silica. For K on graphene it gave a binding 46% (0.46 eV) stronger, and a height just over 7% lower, than those on graphite, against marks of 25% and 7%. It met our marks on 6 bond lengths in graphene's holes (1.2% off on average; 4 are EXAFS fits of N-doped carbon powders) and on adatoms' sites and magnetism (5 of 6 right, but not Co's site).", "known_errors": "The search can miss a lower path or minimum. A second one, with other random starts and twice the effort, moved 5 of 58 random cases' barriers by over 0.1 eV: one down by 0.4 eV (53%), and four up by 8 to 14%. Another learned potential led DFT to a barrier over 0.1 eV lower in 2 of 27 (by 4 to 5%), and to such a deeper minimum in 1 of 28 (by 7% of its binding). Cells about twice as large moved 10 barriers by 0.05 eV on average (1.5% of their mean, but 45% of the smallest), and their binding energies by up to 7%, though the cases that depend most on the k-mesh weren't among them. In 4 cases VASP, on the same structures, differed by up to 0.02 eV in the barrier (at most 8%) and up to 0.13 eV in the binding energy (29% of that one).", "definitions": "A minimum counts if the guest has pulled none of the sheet's atoms from its place and lies within 3.2 Å of the defect's axis, or else only where no other was found. A landing is the lowest such one that an atom dropped from that side relaxed into, which can lie within the sheet, or at which the proposed paths stopped at over 2.1 Å from the middle on that side, if the way from there has the same top. A barrier is the path's top over that landing, so it leaves out the energy to get away again afterwards. The binding energy is the free atom's and the empty sheet's, less that of the deepest minimum that counts, which needn't lie on the path. A height is over the sheet's middle plane, as that lies about the atom. The solid metal is fcc Au.", "empty_sheet": {"cell": "Mo27S53", "unstrained_lattice_constant_A": 3.172, "faces_are_alike": false, "widest_straight_channel_radius_to_the_nuclei_A": 1.76, "cell_moment_muB": {"r²SCAN+rVV10": 0.0, "HSE06+rVV10": 0.0, "rev-vdW-DF2": 0.0, "RPBE": 0.0}, "highest_filled_and_lowest_empty_level_from_the_upper_vacuum_eV": {"r²SCAN+rVV10": [-6.08, -4.83], "HSE06+rVV10": [-6.37, -4.65]}, "about": "This is the lowest form that was found from starts near the plain cut. One whose atoms have hopped to other sites could be lower.", "largest_move_as_the_opening_relaxed_A": 0.1}, "free_atom_moment_muB": {"r²SCAN+rVV10": 1.0, "HSE06+rVV10": 1.0, "rev-vdW-DF2": 1.0, "RPBE": 1.0}, "energies": {"barrier_from_above_eV": {"r²SCAN+rVV10": 5.99, "HSE06+rVV10": 5.73, "rev-vdW-DF2": 5.91, "RPBE": 6.13}, "barrier_from_below_eV": {"r²SCAN+rVV10": 3.88, "HSE06+rVV10": 3.59, "rev-vdW-DF2": 3.91, "RPBE": 4.53}, "binding_energy_eV": {"r²SCAN+rVV10": 3.23, "HSE06+rVV10": 3.24, "rev-vdW-DF2": 2.87, "RPBE": 1.85}, "top_over_the_free_atom_eV": {"r²SCAN+rVV10": 2.75, "HSE06+rVV10": 2.49, "rev-vdW-DF2": 3.04, "RPBE": 4.28}, "deepest_minimum_over_the_solid_metal_eV": {"r²SCAN+rVV10": 0.58}, "top_over_the_solid_metal_eV": {"r²SCAN+rVV10": 6.57}, "deepest_minimum_over_an_adatom_on_the_perfect_sheet_eV": {"r²SCAN+rVV10": -2.19, "HSE06+rVV10": -2.44, "rev-vdW-DF2": -1.97, "RPBE": -1.52}, "top_over_an_adatom_on_the_perfect_sheet_eV": {"r²SCAN+rVV10": 3.79, "HSE06+rVV10": 3.29, "rev-vdW-DF2": 3.94, "RPBE": 4.61}}, "agreement": {"barrier_from_above": "The 4 functionals span 0.40 eV (7% of r²SCAN+rVV10's value), and agree on the sign.", "binding_energy": "The 4 functionals span 1.39 eV (43% of r²SCAN+rVV10's value), and agree on the sign.", "top_over_the_free_atom": "The 4 functionals span 1.79 eV (65% of r²SCAN+rVV10's value), and agree on the sign."}, "rates": {"about": "log₁₀ of the passages a second of an atom at the upper landing, by Arrhenius's law with an assumed, and not calculated, attempt frequency of 10¹³ per second. It leaves out getting away on the far side, and the atom's leaving by easier ways.", "at_100_C": {"r²SCAN+rVV10": -67.9, "HSE06+rVV10": -64.4, "rev-vdW-DF2": -66.8, "RPBE": -69.8, "spread_in_decades": 5.4}, "at_400_C": {"r²SCAN+rVV10": -31.8, "HSE06+rVV10": -29.9, "rev-vdW-DF2": -31.2, "RPBE": -32.9, "spread_in_decades": 3.0}}, "landing_from_above": {"height_A": 1.95, "nearest_neighbours_A": {"Mo": [2.7, 2.72, 2.75]}, "guest_hirshfeld_moment_muB": 0.1, "guest_bader_charge_e": -0.21, "largest_move_of_a_sheet_atom_A": 0.13, "cell_moment_muB": {"r²SCAN+rVV10": 1.0, "HSE06+rVV10": 1.0, "rev-vdW-DF2": 1.0, "RPBE": 1.0}, "highest_filled_and_lowest_empty_level_from_the_upper_vacuum_eV": {"r²SCAN+rVV10": [-4.99, -4.69], "HSE06+rVV10": [-5.35, -4.55]}}, "landing_from_below": {"height_A": -3.7, "nearest_neighbours_A": {"S": [2.24]}, "guest_hirshfeld_moment_muB": 0.03, "guest_bader_charge_e": 0.12, "largest_move_of_a_sheet_atom_A": 0.19, "cell_moment_muB": {"r²SCAN+rVV10": 1.0, "HSE06+rVV10": 1.0, "rev-vdW-DF2": 1.0, "RPBE": 1.0}, "highest_filled_and_lowest_empty_level_from_the_upper_vacuum_eV": {"r²SCAN+rVV10": [-5.36, -4.97], "HSE06+rVV10": [-5.82, -4.87]}}, "top_of_the_path": {"height_A": -0.1, "nearest_neighbours_A": {"S": [2.41], "Mo": [2.46, 2.62, 2.62]}, "guest_hirshfeld_moment_muB": 0.04, "guest_bader_charge_e": -0.34, "sheet_bonds_opened": ["Mo–S from 2.37 to 4.55 Å"], "sheet_bonds_made": ["Mo–S from 4.06 to 2.52 Å", "Mo–S from 4.00 to 2.55 Å"], "largest_move_of_a_sheet_atom_A": 1.57, "cell_moment_muB": {"r²SCAN+rVV10": 1.0, "HSE06+rVV10": 1.0, "rev-vdW-DF2": 1.0, "RPBE": 1.0}, "highest_filled_and_lowest_empty_level_from_the_upper_vacuum_eV": {"r²SCAN+rVV10": [-5.51, -5.08], "HSE06+rVV10": [-5.79, -4.89]}, "energy_of_bending_the_sheet_alone_eV": 6.04}, "path": {"about": "From above to below, in r²SCAN+rVV10, without the finer mesh. Energies count from the landing from above, and the images' include the smearing's entropy.", "steps": [{"minimum_eV": 0.0, "height_A": 1.95, "nearest_neighbours_A": {"Mo": [2.7, 2.72, 2.75]}}, {"hop": "climbed", "top_eV": 5.95, "images_height_A": [1.95, 1.54, 1.05, -0.1, -0.93, -1.59, -2.59, -3.42, -3.7], "images_eV": [0.0, 2.59, 4.35, 5.95, 5.94, 5.85, 4.07, 2.42, 2.11], "images_cell_moment_muB": [1.0, 1.0, 1.0, 1.0, 1.0, 1.0, 1.0, 1.0, 1.0]}, {"minimum_eV": 2.11, "height_A": -3.7, "nearest_neighbours_A": {"S": [2.24]}}], "crosses_this_far_from_the_axis_A": 0.9}, "structures": {"about": "Cartesian positions in Å, from r²SCAN+rVV10, of the guest and of 24 of the sheet's atoms about its way.", "cell": [[14.276, 8.242, 0.0], [-14.276, 8.242, 0.0], [0.0, 0.0, 17.0]], "empty": ["Mo 3.14 -1.81 -0.03", "Mo 1.53 0.89 -0.08", "S 3.08 0.00 1.52", "S 3.16 0.02 -1.60", "S -4.75 2.74 1.57", "Mo -1.53 0.89 -0.08", "S 0.00 0.00 -1.65", "Mo -3.16 3.65 0.00", "S -1.54 2.67 1.52", "S -1.60 2.73 -1.60", "Mo 0.00 3.63 -0.03", "S 1.54 2.66 1.52", "S 1.60 2.73 -1.60", "Mo 3.16 3.65 0.00", "Mo -1.58 -4.56 0.00", "Mo -3.14 -1.81 -0.03", "S -1.54 -2.66 1.52", "S -1.56 -2.75 -1.60", "Mo 0.00 -1.77 -0.08", "S 1.54 -2.66 1.52", "S 1.56 -2.75 -1.60", "Mo -4.74 0.92 0.00", "S -3.08 0.00 1.52", "S -3.16 0.02 -1.60"], "landing_from_above": ["Au 0.00 0.02 1.95", "Mo 3.16 -1.82 -0.01", "Mo 1.64 0.90 -0.03", "S 3.17 -0.01 1.56", "S 3.19 0.01 -1.58", "S -4.76 2.75 1.55", "Mo -1.65 0.92 -0.06", "S 0.00 0.01 -1.52", "Mo -3.18 3.67 -0.01", "S -1.59 2.72 1.54", "S -1.59 2.76 -1.58", "Mo 0.00 3.65 0.00", "S 1.58 2.71 1.54", "S 1.59 2.74 -1.57", "Mo 3.17 3.66 0.00", "Mo -1.58 -4.57 0.01", "Mo -3.16 -1.82 -0.01", "S -1.58 -2.72 1.55", "S -1.57 -2.75 -1.56", "Mo 0.01 -1.84 0.00", "S 1.59 -2.72 1.56", "S 1.57 -2.75 -1.57", "Mo -4.77 0.91 -0.01", "S -3.17 0.00 1.55", "S -3.20 0.00 -1.59"], "landing_from_below": ["Au -0.07 0.05 -3.70", "Mo 3.15 -1.82 -0.03", "Mo 1.61 0.98 -0.10", "S 3.10 0.02 1.51", "S 3.20 0.00 -1.60", "S -4.75 2.74 1.57", "Mo -1.58 0.91 -0.06", "S 0.01 -0.01 -1.46", "Mo -3.16 3.65 0.01", "S -1.54 2.69 1.54", "S -1.61 2.74 -1.59", "Mo 0.00 3.64 -0.03", "S 1.56 2.71 1.53", "S 1.62 2.79 -1.62", "Mo 3.17 3.67 -0.01", "Mo -1.60 -4.58 -0.01", "Mo -3.15 -1.83 -0.04", "S -1.57 -2.70 1.53", "S -1.61 -2.79 -1.62", "Mo -0.05 -1.88 -0.11", "S 1.53 -2.69 1.51", "S 1.60 -2.77 -1.60", "Mo -4.75 0.91 0.01", "S -3.10 -0.02 1.54", "S -3.18 0.02 -1.59"], "top_of_the_path": ["Au -0.73 0.52 -0.21", "Mo 3.29 -1.89 -0.15", "Mo 1.87 0.79 -0.37", "S 3.19 -0.08 1.39", "S 3.50 -0.10 -1.78", "S -4.66 2.69 1.63", "Mo -2.90 1.60 0.19", "S 0.56 -0.28 -2.09", "Mo -3.11 4.06 0.12", "S -1.60 2.97 1.70", "S -1.65 2.89 -1.49", "Mo 0.02 3.69 0.01", "S 1.58 2.51 1.39", "S 1.58 2.79 -1.68", "Mo 3.16 3.61 -0.05", "Mo -1.55 -4.51 -0.04", "Mo -3.18 -1.80 0.01", "S -1.39 -2.58 1.41", "S -1.61 -2.71 -1.66", "Mo 0.22 -1.92 -0.34", "S 1.65 -2.67 1.40", "S 1.78 -2.93 -1.75", "Mo -5.16 0.65 0.13", "S -3.46 -0.12 1.72", "S -3.48 -0.01 -1.52"]}, "run_times": ["relaxation with r²SCAN+rVV10 in our DFT code (3 atoms): 6 s on 8 vCPUs (AMD EPYC).", "starting structures, relaxed by the learned potential PET-MAD-S 1.6 (80 atoms): 50 s on 4 vCPUs (AMD EPYC).", "r²SCAN+rVV10 relaxations in our DFT code, with searches for lower electronic states, 23 runs (80 to 81 atoms): 90 to 430 s each on 16 vCPUs (AMD EPYC, Intel Xeon).", "a search for resting places and paths, by the learned potential PET-MAD-S 1.6 (81 atoms): 1,374 s on 8 vCPUs (AMD EPYC).", "r²SCAN+rVV10 climbing elastic band in our DFT code, with a search for lower electronic states at its top, 4 runs (81 atoms): 1,654 to 4,395 s each on 16 vCPUs (AMD EPYC, Intel Xeon).", "single points in our DFT code, with searches for lower electronic states, by r²SCAN+rVV10, rev-vdW-DF2, RPBE, 5 runs (1 to 81 atoms): 32 to 953 s each on 16 vCPUs (AMD EPYC, Intel Xeon).", "HSE06+rVV10 single point in our DFT code, started from r²SCAN+rVV10's, with searches for lower electronic states, 5 runs (1 to 81 atoms): 14 to 41 s each on one H200.", "single points in our DFT code, with searches for lower electronic states, by r²SCAN+rVV10 (80 atoms): 260 s on 16 vCPUs (AMD EPYC).", "r²SCAN+rVV10 relaxation of the solid metal in our DFT code (1 atoms): 7 s on 8 vCPUs (AMD EPYC)."]}